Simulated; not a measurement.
{"formula": "Hf2NbSi2", "space_group": "P4/mbm", "property": "optical response and colour of a metal", "method": {"name": "r²SCAN", "program": "dft", "known_error": "In our tests on 21 metals, its reflectance near 633 nm missed the measured one by 4 percentage points in the median, but by 19 to 28 in copper, TiN and AuAl₂, and in an earlier test by 38 in VN."}, "notes": ["The spectrum is that of independent particles, without local fields or spin–orbit coupling. The free electrons' damping isn't calculated, but taken as 0.1 eV. The transitions between bands are smeared by 0.1 eV, and their lifetimes, which would smooth peaks and dips, are left out.", "A reflectance is a flat surface's at normal incidence, and the colour is that of its mirror reflection in daylight. They and ε are means over polarisations. The film is free-standing and has that mean ε, and the sunlight is AM1.5G. The sphere is far smaller than the wavelength, and a value for a range is a mean over photon energy.", "The lowest plasmon is taken as the first energy at which ε₁ rises through zero with an ε₂ under 2, or under 5 if that zero is sharp. The strongest peak of energy loss can lie far higher. Over 8 eV ε₁ often grazes zero, so the plasmon can be many eV wide, and another zero could have counted. Its energy hasn't been tested against measurement."], "values": {"unscreened_plasma_energy_of_free_electrons_eV": 3.69, "least_unscreened_plasma_energy_over_polarisations_eV": 3.41, "polarisation_of_plasmon_and_onset": "across c", "lowest_plasmon_eV": 18.82, "interband_onset_eV": null, "reflectance_percent": {"450 nm": 45, "550 nm": 47, "633 nm": 49, "650 nm": 49}, "permittivity_at_633_nm": {"ε1": 3.3, "ε2": 18}, "interband_ε2": {"0.5 eV": 43, "0.75 eV": 36, "1 eV": 31, "1.25 eV": 27, "1.5 eV": 24, "2 eV": 18, "3 eV": 15, "5 eV": 11}, "colour_CIELAB": {"L*": 74, "a*": 1, "b*": 2, "C*": 2}, "sunlight_absorbed_by_an_opaque_piece_percent": 47, "daylight_through_a_10_nm_film_percent": 27, "width_of_hyperbolic_range_eV": 0.0, "absorption_of_a_small_sphere_in_water_um2_per_um3": {"400 to 700 nm": 13, "700 to 1350 nm": 5.5}, "mean_interband_ε2_from_800_to_2500_nm": 31}, "structure": {"cell": {"a": 6.818, "c": 3.707}, "sites": [["Hf", "4g", 0.1755, 0.6755, 0], ["Nb", "2b", 0, 0, 0.5], ["Si", "4h", 0.3752, 0.8752, 0.5]], "relaxed_in": "r²SCAN", "starting_structure": "a calculated one from the Open Quantum Materials Database"}, "ground_state": {"method": "r²SCAN", "program": "dft", "energy_above_hull_meV_per_atom": 0, "magnetic_order": "none"}, "notes_on_the_results": {"notes": ["The free electrons' plasma energy is 3.69 eV (3.8 across c and 3.4 along c). The plasmon is given for light polarised across c, where the crystal conducts best. That polarisation's ε₁ first rises through zero at 0.70 eV, but with an ε₂ of 42 that is too damped to count as a plasmon. The lowest zero that is sharp, or has little loss, is the plasmon at 18.82 eV.", "For light polarised across c, the ε₂ of the transitions between bands is already over 1 at 0.3 eV, the lowest energy that is looked at, so no onset is given. A clear window, in which it stays under 1 just above the plasmon, is looked for only where the plasmon lies under 5 eV.", "At 633 nm, by axis, ε is 1.5 + 20i across c and 6.8 + 14i along c. Depending on the polarisation, it reflects 53% across c and 42% along c, a contrast of 10 points by the unrounded values.", "The absorption of a small sphere of it in water has no strong, clear peak between 0.5 and 5 eV, but rises to 43 μm² per μm³ by 5 eV. The sphere's plasmon needs ε₁ near −3.5 and a small ε₂.", "From 5.28 eV to 6.72 eV, ε₁ is negative for one polarisation and positive for another, and that is the widest of several such stretches. But to count as hyperbolic it has to be larger in size than ε₂ in both, and no such range is 0.05 eV wide. Within that stretch it comes nearest at 6.56 eV, where ε is 1.2 + 10i across c and −1.6 + 8.5i along c."]}, "run_times": {"this_property": ["r²SCAN single point with independent-particle optics (10 atoms, 350 k-points, 175-point k-mesh for the optics, 156 bands, k·p interpolation between the k-points): 67 s on 4 vCPUs (AMD EPYC)."]}}